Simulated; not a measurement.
{"film": "amorphous Al–Sn–Zn oxide (Al:Sn:Zn = 1:2:4)", "defect": "an oxygen vacancy", "series": "Oxygen vacancies in amorphous Al–Sn–Zn oxide (Al:Sn:Zn = 1:2:4), from site to site", "method": "Plane-wave PAW DFT in our DFT code, at the one k-point (¼, ¼, ¼) and at the film's own fixed lattice. r²SCAN found the structures, with the middle of a smooth cutoff at 330 eV in the searches and then at 540 eV. HSE06, DD-PBE0 and HISS are single points at those structures, at 510 eV. DD-PBE0 has 1/ε∞ = 0.287 of exact exchange, by the film's calculated ε∞, and HISS is a double range-separated hybrid. An even number of electrons was relaxed without spin, and then tested for a lower magnetic state in r²SCAN, but in the hybrids only at saddles with a narrow gap. \"HSE06, relaxed\" is no single point, but has each structure converged again in HSE06. At each charge DFT relaxed starting structures about the site, and for a full shell that stayed there a learned potential proposed more. The lowest form at the site was taken, which needn't be the lowest in the cell. Where hops were searched, it then settled, step by step, into any lower minimum that it reaches with its electrons kept, either over less than 0.2 eV or, if that minimum is no hop away, by a way no higher than its lowest hop. Values are for the settled form unless they say otherwise. A vacancy lies at that O site of the perfect film which is left over when all O are matched to those by the least movement, so it can move while trapped electrons stay on some of the same metals. An ionised one often settles at another site, and its main level then includes that move. Annealing, which wasn't done, would let an ionised one find lower sites and the glass close up further about it, and so raise its levels. Where no other start held two electrons, some moved metals or an O by 1 to 3 Å to make room for them, and how fast such a form arises is unknown. A formation energy has the Fermi level at the conduction edge, counts O from ½O₂ and H from ½H₂ at rest, and has Kumagai and Oba's correction for a charge's images. A level (q/q′) is the Fermi level at which those charges tie. Levels are counted from the same method's conduction edge in the perfect cell, with its atoms at rest, so a negative one is in the gap and a positive one in the band. That edge is at Γ, from a 2×2×2 mesh. Electrons that spread over more than a quarter of the atoms are the band's, and give no value. Atoms' shares and charges, lengths and harmonic wavenumbers are r²SCAN's. A free energy adds the ideal gas and three modes for each atom that comes or goes, and no other change in the film's vibrations or edges. To see whether the glass itself had relaxed, each full shell's form was undone, with any missing O put back in the best of up to 25 holes. A form one hop away wasn't, and may include such a gain. It's the end of one of the lowest few hops, and others may end lower. A metal counts as bonded to O and to H within 2.35 and 2.2 Å for Al, 2.6 and 2.35 Å for Sn and 2.5 and 2.25 Å for Zn. A bond to O is broken or made if it passes that by 0.15 Å on both sides. Coordinates are in Å from the O, the vacant site, the H or the middle of two H.", "film's_making": "The film is modelled by 6 cubic and periodic cells of 165 atoms, with no surface and no hydrogen of their own. They're fully oxidised (Al at +3, Sn at +4, Zn at +2), so no cation dopes them, and they have no carriers. A learned potential cooled each from a melt, at 30 K/ps from 1,900 to 700 K, at no pressure. Its cations began mixed at random, and cells so small can't show whether they would separate. r²SCAN relaxed the cells to zero pressure, though a cube keeps a shear stress, mostly of 1 to 2 GPa, and aged them: it put a vacancy (neutral, and +2) or a proton at each O, or a hydride beside each metal atom, relaxed, undid that and relaxed again, and kept forms that were over 0.04 eV lower with no O–O or metal–metal bond. A wider search can still find lower ones. A sputtered or ALD film isn't made so, and its structure may differ.", "known_errors": "A random sample of defects was repeated, across some tens of amorphous oxides of In or Sn with various other cations. At the same structures, 34 r²SCAN levels differed in VASP by 0.03 eV, and 70 formation energies by 0.05 (root mean squares; 2 and 4% of the gap). From each method's conduction edge, 136 levels lay on average 0.53 eV higher in r²SCAN than in the RPA with G₀W₀'s edge, and 0.38 higher in HSE06 (20 and 14% of G₀W₀'s gap). DD-PBE0's and HISS's differed from the RPA's by 2 and 4% of it (root mean squares), though their gaps are 19 and 23% wider. None of those was a one-electron level, or that of a hydroxyl's own search. The following tests are of the same methods in amorphous In–Ga–Zn oxides, and not in this film. At 34 sites r²SCAN's search was repeated with twice the effort and another seed. Of their 60 forms, 49 kept their energy within 0.05 eV. Seven came out lower, by up to 0.4 eV (about 30% of r²SCAN's gap), and four higher, by up to 0.75. Forms in five compositions were relaxed again in cells eight times as large, in r²SCAN at the lower cutoff and with no new search. Some bare vacancies then gave their electrons to the band, and fell by 0.4 to 1.5 eV (30% of r²SCAN's gap or more), so the small cell can hold forms that a film wouldn't. They were all three neutral ones whose filled level lay within 0.3 eV of the conduction edge, three of 13 from there to 0.7, and seven of nine at +1 within 0.6, but none of 13 deeper forms. With electrons kept at the defect, 39 levels moved by 0.05 eV (root mean square; 4% of that gap), and 81 formation energies by 0.06, but 20 others, in which more than five atoms move over 0.5 Å, by 0.18 (15%). Where the ionised vacancy barely stays at its site, how far it settles depends on the search. ", "lab_check": "Nothing that this method gives for defects in this film has been checked against measurements. Against six measured amorphous oxides with Sn or Mg, HSE06's gaps were on average 31% too narrow, and HISS's and DD-PBE0's 12 and 15% off (root mean squares). What follows is of the same method in oxides of In, Ga and Zn alone. We found no measured thermodynamic level or formation energy of this defect in an amorphous film, so those and their trends with composition are unchecked. In crystalline ZnO, each method makes the vacancy deep, with no stable +1 charge, as is observed. Its filled level's depth there was 32% (1.0 eV) less than its absorption peak's energy in HSE06, which misses our bar of 0.8 eV, and 9 to 11% less in DD-PBE0 and HISS. With no bar set, 53 neutral vacancies' filled levels in amorphous InGaZnO₄ were compared with the mean optical depths of states in two sorts of transistor, which were put down to vacancies only by comparison with DFT. On average HSE06's were 17 and 31% too shallow, DD-PBE0's 36 and 13% too deep, and HISS's within 15%. HSE06's gap of amorphous InGaZnO₄ is 21% under measured ones, and DD-PBE0's and HISS's are 8 to 9% over.", "cell": {"atoms": "Al10 Sn20 Zn40 O95", "side_Å": 12.65, "film's_density_g/cm³": 5.56}, "site": "cell 6, site 159 (SnZn3), an O that was chosen at random, apart from its cell's others", "that_O_in_the_perfect_film": {"its_metals_(and_how_many_O_each_has)": "Zn at 1.92 Å (4 O), Zn at 1.96 Å (4 O), Zn at 2.08 Å (5 O), Sn at 2.09 Å (6 O)", "Bader_charge_e": -1.3, "electron's_potential_energy_over_the_mean_at_O_eV": 0.1, "atoms_within_3.5_Å_xyz": "O 0.00 0.00 0.00; Zn -0.76 -0.90 1.52; Zn 1.72 0.92 -0.13; Zn 0.33 -1.21 -1.66; Sn -1.72 0.99 -0.65; O -1.47 -0.43 -2.13; O 2.30 -0.95 -0.99; O -2.57 -0.25 0.85; O 1.25 2.30 1.09; O -1.78 2.38 0.89; O -0.83 2.59 -1.64; O -0.73 0.35 3.17; Zn 0.61 1.72 2.80; O 2.19 1.69 -1.89; O -0.45 -2.68 2.03; O 0.27 -3.11 -1.43"}, "cell's_gap_eV": {"r²SCAN": 1.59, "HSE06": 2.75, "DD-PBE0": 3.82, "HISS": 3.7, "HSE06, relaxed": 2.8}, "calculated_static_permittivity_in_the_correction": 12.4, "charges": [{"charge": "+2", "starting_structures": "28, of which 1 went to another place or bonding", "film's_change": {"furthest_move": "Zn by 1.94 Å", "move_over_0.5_Å": "3 Zn", "bonds_broken": "3 Zn–O", "bonds_made": "5 Zn–O"}, "atoms_within_3.5_Å_xyz": "Sn -1.86 1.07 -0.72; Zn 0.45 -1.29 -1.96; O -1.35 -0.42 -2.03; O -2.43 -0.39 0.60; Zn -1.45 -2.09 0.17; O 2.17 -1.10 -1.12; O 1.30 2.27 0.98; O -1.66 2.24 0.89; Zn 2.78 1.48 -0.02; O -0.89 2.62 -1.66; Zn 0.70 1.65 2.71; O -0.16 -3.00 -1.24; Zn -2.19 0.97 2.23; O -0.52 -2.71 1.79; O 2.16 1.69 -1.90; O -0.65 0.42 3.26", "formation_energy_eV": {"r²SCAN": 3.95, "HSE06": 4.23, "DD-PBE0": 5.2, "HISS": 5.4, "HSE06, relaxed": 4.3}, "of_which_the_images'_correction_in_r²SCAN_eV": 0.44, "a_lower_form_one_hop_away": {"hop": "the vacancy moves", "barrier_in_r²SCAN_eV": 0.87, "formation_energy_eV": {"r²SCAN": 3.33, "HSE06": 3.49, "DD-PBE0": 4.43, "HISS": 4.44, "HSE06, relaxed": 3.56}}}, {"charge": "+1", "starting_structures": "5, of which 1 gave electrons to the conduction band", "trapped_electrons": {"of_the_highest_filled_level": "Zn with 3 O has 23% (and gains 0.28 e), Sn with 5 O has 12% (and gains 0.27 e)", "closest_of_those_metals": "Zn–Sn at 3.01 Å, against 3.03 in the perfect film"}, "film's_change": {"furthest_move": "Zn by 1.09 Å", "move_over_0.5_Å": "2 Zn", "bonds_broken": "1 Zn–O", "bonds_made": "3 Zn–O"}, "trapped_electrons'_Kohn–Sham_level_eV": {"r²SCAN": -0.43, "HSE06": -0.84, "DD-PBE0": -1.74, "HISS": -1.25, "HSE06, relaxed": -0.95}, "formation_energy_eV": {"r²SCAN": 4.19, "HSE06": 4.29, "DD-PBE0": 4.84, "HISS": 5.18, "HSE06, relaxed": 4.33}, "of_which_the_images'_correction_in_r²SCAN_eV": 0.12}, {"charge": "0", "starting_structures": "33", "trapped_electrons": {"of_the_highest_filled_level": "Zn with 3 O has 17% (and gains 0.46 e), Zn with 3 O has 16% (and gains 0.42 e), Sn with 5 O has 7% (and gains 0.34 e)", "closest_of_those_metals": "Zn–Zn at 2.71 Å, against 3.49 in the perfect film"}, "film's_change": {"furthest_move": "Zn by 0.66 Å", "move_over_0.5_Å": "1 Zn", "bonds_broken": "1 Zn–O", "bonds_made": "1 Zn–O"}, "atoms_within_3.5_Å_xyz": "Zn 1.24 0.80 -0.14; Zn -0.47 -0.73 1.30; Sn -1.69 1.02 -0.62; Zn 0.38 -1.31 -1.89; O -1.39 -0.44 -2.07; O 2.17 -0.98 -0.96; O -2.48 -0.26 0.83; O 1.14 2.31 1.07; O 2.06 1.61 -1.77; O -0.82 2.60 -1.61; O -0.42 -2.54 1.93; O -0.70 0.34 3.15; O -1.91 2.54 0.96; Zn 0.67 1.70 2.82; Zn -2.39 1.09 2.26; O 0.27 -3.15 -1.48", "trapped_electrons'_Kohn–Sham_level_eV": {"r²SCAN": -1.11, "HSE06": -1.75, "DD-PBE0": -2.69, "HISS": -2.28, "HSE06, relaxed": -1.77}, "formation_energy_eV": {"r²SCAN": 3.84, "HSE06": 3.69, "DD-PBE0": 3.79, "HISS": 4.21, "HSE06, relaxed": 3.67}, "a_lower_form_one_hop_away": {"hop": "the vacancy moves", "barrier_in_r²SCAN_eV": 1.04, "formation_energy_eV": {"r²SCAN": 3.36, "HSE06": 3.11, "DD-PBE0": 3.15, "HISS": 3.39, "HSE06, relaxed": 3.09}}}], "level_(+2/0)_from_the_conduction_edge_eV": {"r²SCAN": -0.05, "HSE06": -0.27, "DD-PBE0": -0.7, "HISS": -0.6, "HSE06, relaxed": -0.32}, "that_level_with_the_lower_forms_one_hop_away_eV": {"r²SCAN": 0.01, "HSE06": -0.19, "DD-PBE0": -0.64, "HISS": -0.53, "HSE06, relaxed": -0.24}, "stable_charge_at_the_conduction_edge,_before_any_hop": {"r²SCAN": "0", "HSE06": "0", "DD-PBE0": "0", "HISS": "0", "HSE06, relaxed": "0"}, "those_methods_agree_on_it": true, "levels_with_every_charge_at_the_chosen_site_eV": {"(+2/+1)": {"r²SCAN": 0.23, "HSE06": 0.06, "DD-PBE0": -0.36, "HISS": -0.22, "HSE06, relaxed": 0.03}, "(+1/0)": {"r²SCAN": -0.34, "HSE06": -0.6, "DD-PBE0": -1.05, "HISS": -0.97, "HSE06, relaxed": -0.66}}, "correlation_energy_U_there,_the_second_electron's_level_less_the_first's_eV": {"r²SCAN": -0.58, "HSE06": -0.66, "DD-PBE0": -0.69, "HISS": -0.75, "HSE06, relaxed": -0.69}, "notes": ["At charge +1, in r²SCAN, the highest filled level lies over the conduction edge or within 0.6 eV of it, so in a larger cell the band may take its electrons.", "In r²SCAN, the other charge is the stable one after that hop."], "note_on_the_runs": "A run of rough relaxations has up to four, with the time of all and the steps of the longest.", "run_times": ["rough r²SCAN relaxations of a search, in our DFT code, 31 runs (164 to 165 atoms): 80 to 1,251 s each on 4 vCPUs (AMD EPYC, Intel Xeon).", "relaxations with a learned potential, and not DFT, 2 runs (164 atoms): 6 s each on one shared H100.", "r²SCAN relaxation and single point, in our DFT code, 5 runs (164 to 165 atoms): 265 to 741 s each on 8 vCPUs (Intel Xeon).", "single points in HSE06, DD-PBE0, HISS, with the search for lower states, in our DFT code, 4 runs (164 to 165 atoms): 41 to 129 s each on one H100.", "HSE06 relaxation and single point, in our DFT code, 4 runs (164 to 165 atoms): 20 to 63 s each on one H100.", "the molecule O₂ in each method, in our DFT code (2 atoms): 88 s on one H200.", "r²SCAN force constants by finite differences, in our DFT code (165 atoms): 165 s on 8 vCPUs (AMD EPYC).", "single points in r²SCAN, HSE06, DD-PBE0, HISS, with the search for lower states, in our DFT code (165 atoms): 131 s on one H100.", "single points in HSE06, with the search for lower states, in our DFT code (165 atoms): 37 s on one H100."]}